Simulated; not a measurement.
{"title": "Dissociative adsorption, on bare Co(0001): CoCp(CO)₂ dissociates at its bond to CO", "sort": "dissociative adsorption", "process": "Steps of this sort occur in chemical vapour and atomic layer deposition. These molecules and this surface are one of many combinations that were calculated for comparison, and need not be a working process.", "equation": "CoCp(CO)₂ → Co(C₅H₅)(CO)* + CO*", "notation": "A star marks what is bound to the surface. Cp is cyclopentadienyl and CO is carbonyl.", "surface": "bare Co(0001)", "molecules": ["CoCp(CO)₂, dicarbonyl(cyclopentadienyl)cobalt"], "series": [{"series": "on several surfaces: CoCp(CO)₂ dissociates at its bond to CO", "what_changes": "the surface", "here": "bare Co(0001)"}, {"series": "on bare Co(0001): CoCp(CO)₂ loses one CO after another, the first as it arrives from the gas", "what_changes": "the number of ligands already lost", "here": 0}], "method": {"slab": "The slab was cut from the bulk crystal, with 4 atomic layers. The lowest 2 are held at the bulk's places. The cell has r²SCAN+rVV10's own lattice constants. For this record DFT relaxed all but the 32 held atoms of the slab's 64 (Co₆₄), in a periodic cell of 9.85 by 9.85 Å at 120° (0.84 nm²) that is 22.5 Å high.", "dft": "Plane-wave PAW DFT in our DFT code, with a cutoff of 540 eV (around which the plane waves fade out), a 3×3 mesh of k-points shifted from Γ by 0.5 and 0.5 of a step, Gaussian smearing of 0.2 eV and a dipole correction. Each gas is one molecule in a box, at the same cutoff. Structures were converged on r²SCAN+rVV10's own forces, to 0.03 eV/Å unless a doubt says otherwise, by our optimiser, in which a learned potential only chooses the next point. Each energy is then a single point with a search for lower electronic states, magnetic ones included. That search keeps the metal's magnetic order.", "search": "Paths were searched with the potential PET-MAD (PET-MAD-S 1.6, learned from r²SCAN without spin), with D3(BJ) added. From 4 choices of reacting atoms it relaxed 224 poses with the bonds half made, tried to climb from 32 of them to saddles, and drove the bonds from 20 other starts, and found 31 paths, repeats included. The choices were of these sorts: over one Co atom; with the molecule's Co brought to a Co atom bonded to nine Co, and its C to a Co atom bonded to nine Co. A second learned potential made 179 further searches for saddles and relaxed 200 poses of the adsorbed gas. 7 of the lowest paths were then tried in DFT. Each saddle has a negative curvature in DFT, and was followed down on both sides. A lower path, or another reaction altogether, may exist. Any barrier between the gas and the path's start wasn't searched for in DFT.", "zero_point_terms": "They are harmonic, from the vibrations of 17 atoms at and around the reacting bonds, with all the others held. Each is for r²SCAN+rVV10's own states, and needn't suit a method whose value is between others.", "warnings": "The optimiser's points go through the program's interface for dynamics, which can warn of a trajectory's energy whenever the search jumps to an unrelated structure. A real change of electronic state at a given structure shows against its single point, and is then listed as a doubt."}, "known_errors": ["This sort of step missed our check against measurements. Against 10 barriers from the gas to the dissociation of H₂, CH₄ and NH₃ on elemental metals, derived from experiments, r²SCAN+rVV10 was off by 0.34 eV on average (55% of their mean size), and too low in 9. Of 24 differences over 0.3 eV between those cases, r²SCAN+rVV10 had the right sign in 24, and was off by 0.26 eV (35%) on average. Most of the references are for a rigid face, where ours relaxes. That of H₂ on Ru is on the way in from the gas, where ours is a later saddle. No precursor was checked.", "In 97 random steps of this kind, searched with one potential, a second search with twice the tries found a path more than 0.1 eV lower, or one with no barrier, in 16, where barriers averaged 0.9 eV. Three slower ones hadn't ended, and neither search can find a mechanism that wasn't among its routes.", "On our structures, mostly of non-metals, VASP's single points repeated 133 of r²SCAN+rVV10's barriers to 0.008 eV on average (1% of their mean size), and 159 reaction energies to 0.012 eV (1%). A finer k-mesh moved such values by under 0.01 eV on average (under 1%), and by 0.17 eV at most.", "Energies are electronic ones, extrapolated to no smearing, with no zero-point, thermal or entropy terms and no spin–orbit coupling. They hold for this slab and coverage, and the slab's size wasn't varied for this case."], "reacting_bonds": {"site_and_mechanism": "with the molecule's Co brought to a Co atom bonded to nine Co, and its C to a Co atom bonded to nine Co", "bonds_to_break": ["Co65–C78"], "pairs_that_the_search_drew_together": ["Co65–Co52", "C78–Co64"]}, "outcome": "One saddle was found on the path.", "values": [{"quantity": "barrier"}, {"quantity": "saddle's energy from the gas", "definition": "The energy of the saddle less that of the reactants apart. It's negative where the saddle lies below the gas's level.", "eV": {"r²SCAN+rVV10": -2.52, "rev-vdW-DF2": -2.39, "RPBE": -0.49}, "zero_point_term_to_add_eV": {"r²SCAN+rVV10": -0.09}}, {"quantity": "reverse barrier"}, {"quantity": "adsorption energy", "definition": "The energy of the adsorbed complex less that of the reactants apart. It's negative where the gas binds, before it reacts. Only places near the reacting sites were searched.", "eV": {"r²SCAN+rVV10": -2.73, "rev-vdW-DF2": -2.52, "RPBE": -0.53}, "zero_point_term_to_add_eV": {"r²SCAN+rVV10": -0.04}}, {"quantity": "reaction energy", "definition": "The energy of the path's end less that of the reactants apart. It's negative where the step releases energy. The product is the minimum in which this path ends, and may not be the lowest.", "eV": {"r²SCAN+rVV10": -3.14, "rev-vdW-DF2": -2.72, "RPBE": -1.07}, "zero_point_term_to_add_eV": {"r²SCAN+rVV10": -0.07}}], "notes": ["A separate search over sites and conformers found no product of this equation alone that lies more than 0.05 eV below this path's.", "In the potential, 6 of the 31 paths that were found reached the product with no saddle.", "DFT's first path began at -2.58 eV from the reactants apart in r²SCAN+rVV10, had no saddle, and left the barrier unknown. It then tried the proposed paths that have saddles. This record gives the second path. The first's last energy is -3.07 eV."], "states": {"about": "All of these are r²SCAN+rVV10's, unless a key names another method. An atom's number is its place in the cell, and a bonded neighbour is any atom within about 1.3 times the sum of the covalent radii, which at a saddle can be a mere contact. Energies count from the surface before the step, with any arriving gas far away. An imaginary wavenumber is from DFT's curvature along a direction that the optimiser's model gave, so its size is a lower limit. Atoms' moments are Hirshfeld's. Where a molecule has no bound empty level, its LUMO is a state of its box. A d band's centre is taken from 10 eV below the Fermi level to 5 eV above. The dipole is the whole cell's, and is positive where its positive end is on top.", "in_order": [{"state": "the surface before the step", "is": "a minimum", "bonded_neighbours_Å": {"Co52": "9 Co at 2.39 to 2.46", "Co64": "9 Co at 2.39 to 2.46"}, "bader_charges_e": {"Co52": -0.02, "Co64": -0.02}, "moments_muB": {"cell": 114.57, "Co52": 1.8, "Co64": 1.8}, "work_function_eV": 5.11, "d_band_centres_from_the_fermi_level_eV": {"Co52": -1.72, "Co64": -1.72}, "cell's_moment_by_method_muB": {"r²SCAN+rVV10": 114.6, "rev-vdW-DF2": 106.6, "RPBE": 107.5}, "dipole_e_Å": 0.02}, {"state": "the arriving gas", "is": "a molecule of CoC₇H₅O₂", "lengths_Å": {"Co65–C78": 1.71}, "bonded_neighbours_Å": {"Co65": "C76 1.71, C78 1.71, C67 2.05, C70 2.06, C69 2.09, C66 2.09, C68 2.09", "C78": "O79 1.15, Co65 1.71"}, "bader_charges_e": {"Co65": 0.68, "C78": 0.97}, "homo_lumo_gap_eV": {"r²SCAN+rVV10": 3.02}}, {"state": "the adsorbed complex", "is": "a minimum off the path, the lowest that was found with the gas whole, which may lie at another site", "energy_eV": -2.73, "lengths_Å": {"Co65–C78": 1.86, "C76–Co63": 2.02, "C78–Co63": 2.03}, "bonded_neighbours_Å": {"Co63": "C76 2.02, C78 2.03, 10 Co at 2.48 to 2.66", "Co65": "C76 1.86, C78 1.86, C66 2.09, C70 2.09, C69 2.09, C67 2.09, C68 2.11, Co64 2.50, Co52 2.50, Co63 2.57", "C76": "O77 1.23, Co65 1.86, Co63 2.02, Co52 2.04, Co51 2.06", "C78": "O79 1.23, Co65 1.86, Co63 2.03, Co64 2.04, Co59 2.06"}, "bader_charges_e": {"Co63": 0.22, "Co65": 0.61, "C76": 0.39, "C78": 0.39, "sum over the atoms from the gas": -1.05}, "moments_muB": {"cell": 114.21, "Co63": 1.36, "Co65": 0.27, "C76": -0.09, "C78": -0.09}, "work_function_eV": 4.15, "dipole_e_Å": 0.47, "other_bonds_since_the_reactants": "Co51–C76, Co51–O77, Co52–C76, Co59–C78, Co59–O79, Co63–Co65, Co63–C76, Co63–C78 and 1 more formed"}, {"state": "the path's start", "is": "a minimum", "energy_eV": -2.65, "lengths_Å": {"Co65–C78": 1.95, "Co65–Co52": 2.81, "C78–Co64": 2.02}, "other_bonds_since_the_reactants": "Co49–Co65, Co52–C76, Co60–C78, Co60–O79, Co61–Co65, Co61–C78, Co63–C76, Co64–Co65 and 1 more formed"}, {"state": "the saddle", "is": "a saddle", "energy_eV": -2.52, "lengths_Å": {"Co65–C78": 2.42, "Co65–Co52": 2.62, "C78–Co64": 1.94}, "imaginary_wavenumber_per_cm": 79, "bonded_neighbours_Å": {"Co52": "C76 2.02, 10 Co at 2.44 to 2.62", "Co64": "C78 1.94, C76 1.98, 10 Co at 2.41 to 2.61", "Co65": "C76 1.87, C67 2.11, C66 2.11, C70 2.13, C68 2.14, C69 2.14, Co49 2.32, Co64 2.41, Co52 2.62", "C78": "O79 1.19, Co61 1.94, Co64 1.94, Co60 2.09"}, "bader_charges_e": {"Co52": 0.09, "Co64": 0.18, "Co65": 0.57, "C78": 0.53, "sum over the atoms from the gas": -0.97}, "moments_muB": {"cell": 114.89, "Co52": 1.58, "Co64": 1.18, "Co65": 1.03, "C78": -0.08}, "work_function_eV": 4.52, "dipole_e_Å": 0.3, "other_bonds_since_the_reactants": "Co49–Co65, Co52–C76, Co60–C78, Co61–C78, Co63–C76, Co63–O77 and Co64–C76 formed"}, {"state": "the path's end", "is": "a minimum", "energy_eV": -3.14, "lengths_Å": {"Co65–C78": 4.2, "Co65–Co52": 2.35, "C78–Co64": 1.97}, "bonded_neighbours_Å": {"Co52": "C76 1.84, 10 Co at 2.35 to 2.53", "Co64": "C78 1.97, 9 Co at 2.45 to 2.50", "Co65": "C76 1.90, C67 2.11, C66 2.11, C68 2.14, C70 2.15, C69 2.15, Co52 2.35, Co49 2.39, Co53 2.46", "C78": "O79 1.18, Co64 1.97, Co60 1.97, Co59 1.99"}, "bader_charges_e": {"Co52": 0.0, "Co64": 0.17, "Co65": 0.47, "C78": 0.56, "sum over the atoms from the gas": -0.78}, "moments_muB": {"cell": 115.58, "Co52": 1.31, "Co64": 1.63, "Co65": 1.27, "C78": -0.09}, "work_function_eV": 4.62, "dipole_e_Å": 0.25, "other_bonds_since_the_reactants": "Co49–Co65, Co52–C76, Co53–Co65, Co59–C78 and Co60–C78 formed"}]}, "structures": {"about": "Positions in Å of the reacting groups and the atoms that hold them, with the vacuum along +z. The slab is periodic in its plane, so two bonded atoms may be printed a cell apart. The minima and saddles are r²SCAN+rVV10's.", "the path's start": "Co49 -3.66 9.32 11.95; Co52 -2.50 7.15 12.15; Co53 -1.23 9.25 11.97; Co59 -6.19 4.95 11.95; Co60 -7.44 7.09 12.05; Co61 -6.10 9.23 12.12; Co63 -3.69 4.94 12.05; Co64 -4.95 7.05 12.09; Co65 -4.28 8.27 14.01; C66 -4.38 8.01 16.10; C67 -3.02 8.11 15.71; C68 -2.81 9.39 15.12; C69 -4.04 10.08 15.14; C70 -5.01 9.23 15.74; H71 -4.86 7.15 16.53; H72 -2.27 7.33 15.81; H73 -1.87 9.76 14.74; H74 -4.22 11.08 14.77; H75 -6.06 9.46 15.87; C76 -3.70 6.44 13.52; O77 -3.65 5.47 14.26; C78 -6.12 7.88 13.52; O79 -7.01 7.40 14.20", "the saddle": "Co49 -3.67 9.31 11.95; Co52 -2.47 7.13 12.09; Co53 -1.24 9.24 11.98; Co59 -6.18 4.96 11.96; Co60 -7.44 7.08 11.99; Co61 -6.11 9.23 12.15; Co63 -3.69 4.94 12.06; Co64 -4.98 7.06 12.21; Co65 -3.87 8.24 14.00; C66 -4.14 8.10 16.09; C67 -2.75 8.00 15.77; C68 -2.35 9.22 15.15; C69 -3.50 10.06 15.07; C70 -4.60 9.37 15.66; H71 -4.75 7.32 16.53; H72 -2.13 7.14 15.94; H73 -1.36 9.45 14.80; H74 -3.52 11.06 14.67; H75 -5.61 9.73 15.72; C76 -3.66 6.44 13.56; O77 -3.58 5.40 14.21; C78 -6.21 7.84 13.50; O79 -6.81 7.56 14.49"}, "run_times": ["search for the step's paths with the learned potential PET-MAD and D3(BJ) (79 atoms): 4,881 s on 16 vCPUs (AMD EPYC).", "first guesses at the step's saddles with the learned potential PET-MAD and D3(BJ) (79 atoms): 861 s on 16 vCPUs (AMD EPYC).", "searches for saddles and their ends with a learned potential, and not DFT, 3 runs (79 atoms): 35 to 51 s each on one shared H100.", "turning groups about their bonds, with no energies: 3 s on 4 vCPUs (AMD EPYC).", "relaxations with a learned potential, and not DFT, 2 runs (79 atoms): 48 to 57 s each on one shared H100.", "checks of the proposed structures with the learned potential PET-MAD and D3(BJ), 2 runs (79 atoms): 39 to 210 s each on 8 vCPUs (AMD EPYC).", "r²SCAN+rVV10 relaxation in our DFT code, with the learned potential PET-OMat choosing the steps, 2 runs (64 atoms): 397 to 409 s each on 16 vCPUs (AMD EPYC).", "r²SCAN+rVV10 single point in our DFT code, with a search for lower electronic states, 23 runs (64 to 79 atoms): 281 to 861 s each on 16 vCPUs (AMD EPYC, AMD EPYC 9755, Intel Xeon, Intel Xeon 6975P-C).", "r²SCAN+rVV10 relaxation of a molecule in our DFT code, with the learned potential PET-MAD choosing the steps, 2 runs (15 atoms): 43 to 126 s each on 8 vCPUs (AMD EPYC).", "r²SCAN+rVV10 single point of a molecule in our DFT code, with a search for lower electronic states (15 atoms): 55 s on 8 vCPUs (AMD EPYC).", "r²SCAN+rVV10 search for saddles and their ends in our DFT code, with the learned potential PET-MAD choosing the steps, 2 runs (79 atoms): 25,026 to 46,746 s each on 16 vCPUs (AMD EPYC, Intel Xeon).", "r²SCAN+rVV10 relaxation in our DFT code, with the learned potential PET-MAD choosing the steps, 16 runs (79 atoms): 880 to 3,437 s each on 16 vCPUs (AMD EPYC, Intel Xeon).", "search for the lowest product with the learned potential PET-MAD and D3(BJ) (79 atoms): 621 s on 16 vCPUs (AMD EPYC).", "rev-vdW-DF2 single point of a molecule in our DFT code, with a search for lower electronic states (15 atoms): 26 s on 8 vCPUs (AMD EPYC).", "RPBE single point of a molecule in our DFT code, with a search for lower electronic states (15 atoms): 24 s on 8 vCPUs (AMD EPYC).", "rev-vdW-DF2 single point in our DFT code, with a search for lower electronic states, 2 runs (64 atoms): 243 to 475 s each on 16 vCPUs (AMD EPYC, Intel Xeon).", "RPBE single point in our DFT code, with a search for lower electronic states, 2 runs (64 atoms): 204 to 512 s each on 16 vCPUs (Intel Xeon).", "rev-vdW-DF2 single points on 2 structures in our DFT code, with a search for lower electronic states (79 atoms): 1,079 s on 16 vCPUs (Intel Xeon Platinum 8259CL).", "RPBE single points on 2 structures in our DFT code, with a search for lower electronic states (79 atoms): 321 s on 16 vCPUs (AMD EPYC).", "r²SCAN+rVV10 force constants by finite differences in our DFT code, 7 runs (64 to 79 atoms): 1,107 to 8,473 s each on 16 vCPUs (AMD EPYC, Intel Xeon, Intel Xeon 6975P-C).", "r²SCAN+rVV10 force constants by finite differences in our DFT code (15 atoms): 540 s on 8 vCPUs (AMD EPYC).", "rev-vdW-DF2 single points on 3 structures in our DFT code, with a search for lower electronic states (79 atoms): 577 s on 16 vCPUs (AMD EPYC).", "RPBE single points on 3 structures in our DFT code, with a search for lower electronic states (79 atoms): 815 s on 16 vCPUs (Intel Xeon 6975P-C)."]}